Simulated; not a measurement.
{"formula": "Ni3V2O8", "space_group": "Cmce", "property": "core-level binding energy in X-ray photoemission", "of": {"line": "V 2p3/2"}, "method": {"name": "r²SCAN+U (U = 2.4 eV on Ni and 1 eV on V) without the valence electrons' spin–orbit coupling, with a core electron taken out of one atom in a supercell of 104 atoms, and the valence electrons relaxed (ΔSCF)", "program": "dft", "known_error": "We have set no line with a U against a measurement. Without one, r²SCAN's own energies in crystals with a gap were usually too high, by up to 1.3 eV for a 1s line and 3.8 for others."}, "notes": ["The spins were started in the crystal's ferrimagnetic order.", "Counted from the valence band's top, an energy tells as much of that top as of the atom's charge, and a spectrum that is counted from the Fermi level would lie higher.", "The energies are the calculation's own, with no measured line to set their scale. In the supercell, the DFT code's search for a lower state of the electrons was off. Satellites, vibrations and surfaces are left out.", "The remaining notes are on the crystal's structure and ground state.", "In our tests on oxides of divalent Mn or Ni, the gap in r²SCAN with a U was mostly too narrow, by up to 1.8 eV.", "r²SCAN+U can choose the wrong magnetic order, or give one to a crystal that really has none."], "caution": "Some of these results are doubtful; see the notes after them.", "values": {"binding_energy_from_the_valence_band_top_eV": 517.2, "counted_from": "the valence band's top"}, "structure": {"cell": {"a": 5.92, "b": 11.402, "c": 8.238}, "sites": [["Ni", "4a", 0, 0, 0], ["Ni", "8e", 0.25, 0.1304, 0.25], ["V", "8f", 0, 0.124, 0.6188], ["O", "8f", 0, -0.0004, 0.2459], ["O", "8f", 0, 0.2489, 0.2298], ["O", "16g", 0.2338, 0.1187, 0.4992]], "relaxed_in": "r²SCAN+U (U = 2.4 eV on Ni and 1 eV on V)", "starting_structure": "a measured one from the Crystallography Open Database"}, "ground_state": {"method": "r²SCAN+U", "program": "dft", "energy_above_hull_meV_per_atom": 0, "magnetic_order": "ferrimagnetic", "kind_of_order_is_decided_in_this_method": false}, "notes_on_the_results": {"notes": ["The same calculation in plain r²SCAN gives 517.18 eV.", "The hole leaves the supercell charged. The DFT code adds 0.38 eV for its periodic images, with the electrons' permittivity of 5.1 to 5.2 that it gives in PBEsol+U.", "The DFT code warns that with the hole the electrons may not have ended in the intended state or in the lowest, so that energy is less sure.", "The remaining notes are on the crystal's structure and ground state.", "The magnetic order is undecided, since the lowest states are too close to rank with confidence.", "The gap depends on the order: in r²SCAN+U and on the same k-points, another state, with opposed spins and no net moment, has a gap that is 0.07 eV wider."]}, "run_times": {"this_property": ["r²SCAN+U single point (26 atoms, 16 k-points, spin-polarised): 32 s on 4 vCPUs (AMD EPYC).", "PBEsol+U DFPT permittivity and Born charges with their ground state (26 atoms, 72 k-points, 288-point k-mesh for the field's response in a reduced basis, spin-polarised): 6.8 min on 32 vCPUs (AMD EPYC).", "pydefect, image-charge correction: 2 s on 4 vCPUs (AMD EPYC).", "r²SCAN+U ΔSCF core-level binding energy from a ground state and a core-hole run (104 atoms, 4 k-points, spin-polarised): 6.2 min on 16 vCPUs (AMD EPYC).", "r²SCAN single point (26 atoms, 16 k-points, spin-polarised): 33 s on 4 vCPUs (AMD EPYC).", "r²SCAN ΔSCF core-level binding energy from a ground state and a core-hole run (104 atoms, 4 k-points, spin-polarised): 3.3 min on 16 vCPUs (AMD EPYC).", "Together these used 6.2 vCPU-hours."]}}